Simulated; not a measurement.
{"formula": "UBe13", "space_group": "Fm-3c", "property": "plasma frequency and Fermi velocity", "method": {"name": "r²SCAN", "program": "The DFT code and BoltzTraP2 26.3.1", "known_error": "In our tests on 28 metals, its plasma frequencies missed the measured ones by 13% in the median and were mostly too high, most of all in the magnets Fe and FeSn, at 1.7 and 2.6 times the measured."}, "notes": ["BoltzTraP2 interpolated the bands from 195 irreducible k-points. The sums over the Fermi surface are at 300 K, without spin–orbit coupling. The plasma frequency is Drude's, unscreened. All electrons are taken to have one mean free path λ, which isn't calculated. Correlations that make electrons heavier are left out.", "In reality an actinide's 5f bands are much changed by spin–orbit coupling and by correlation, which are left out, so these figures are only a rough guide wherever those bands reach the Fermi level.", "These are the figures of the magnetic order that is given, and can change much with that order.", "The remaining notes are on the crystal's structure and ground state.", "A partly filled 5f shell has several states in r²SCAN, and a calculation can end in one that is up to 0.1 eV per atom above the lowest, with another gap and another ranking of the magnetic orders. In our tests, r²SCAN's volumes for metals with moments on uranium ran from 4% too small to 7% too large.", "DFT can miss strong correlation in the 5f bands of uranium, so the real states at the Fermi level may be quite different.", "r²SCAN can give a metal moments that are too large, or that the real one lacks, and can choose the wrong order."], "caution": "The crystal's structure or ground state is in some doubt; see the notes after the results.", "values": {"plasma_frequency_eV": 2.29, "rms_fermi_velocity_1e5_m_per_s": 3.11, "resistivity_times_mean_free_path_1e-16_ohm_m2": 31.7}, "measured": ["Measured: plasma energy 5.9 eV (free-carrier plasma energy, reflectivity)."], "structure": {"cell": {"a": 10.227}, "sites": [["U", "8a", 0.25, 0.25, 0.25], ["Be", "8b", 0, 0, 0], ["Be", "96i", 0, 0.1146, 0.1763]], "relaxed_in": "r²SCAN", "starting_structure": "a measured one from the Crystallography Open Database"}, "ground_state": {"method": "r²SCAN", "program": "dft", "energy_above_hull_meV_per_atom": 0, "magnetic_order": "antiferromagnetic"}, "notes_on_the_results": {"notes": ["On their own k-mesh, these sums have 0.20 states per eV and atom at the Fermi level.", "The remaining notes are on the crystal's structure and ground state.", "The ground state's moments on uranium are the spins alone, without the orbital moments that spin–orbit coupling brings. The real moments on uranium, and their order, may be quite different, and in many such metals they vanish."]}, "run_times": {"this_property": ["r²SCAN single point with band energies, 7 runs (28 atoms, 7×7×7 k-mesh, spin-polarised): from 19 s (bands at 20 k-points) to 84 s (bands at 320 k-points) on 16 vCPUs (AMD EPYC), summing to 6.2 min.", "BoltzTraP2, band interpolation and Boltzmann transport, 4 runs (28 atoms, 18 bands): from 6 s (20 irreducible k-points) to 10 s (195 irreducible k-points) on 4 vCPUs (AMD EPYC), summing to 33 s.", "Together these used 1.7 vCPU-hours."]}}